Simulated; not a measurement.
{"formula": "Mg4SnS6", "space_group": "Cc", "property": "Mössbauer parameters", "of": {"nucleus": "119Sn"}, "method": {"name": "r²SCAN", "program": "dft", "known_error": "In our tests its isomer shifts missed 27 measured ones by 0.12 mm/s on average, and its splittings were typically a quarter off, and too large for tin(II)."}, "notes": ["The parameters are for atoms at rest. Velocities are for the γ ray of 23.87 keV. The splitting has the sign of eQVzz, for the excited level's tabulated quadrupole moment Q of −132 mb (Stone, IAEA, INDC(NDS)-0833, 2021).", "The isomer shift is against CaSnO₃ or SnO₂, from the density at the nucleus by a straight line that is fitted to the measured shifts of 27 sites. How well it ranks similar crystals hasn't been tested.", "Spin–orbit coupling is left out, which can move the gradients at and beside Sn. In our tests it moved some heavy elements' by next to nothing, and Bi's in Bi₂Se₃ by over half.", "The remaining notes are on the crystal's structure and ground state.", "The gap in r²SCAN is typically 20 to 30% too narrow, by our tests."], "structure": {"cell": {"a": 11.871, "b": 7.165, "c": 12.551, "beta": 107.29}, "sites": [["Mg", "4a", 0, 0.0427, 0], ["Mg", "4a", 0.1518, 0.3853, 0.5373], ["Mg", "4a", 0.1878, 0.1742, 0.8363], ["Mg", "4a", 0.3432, 0.2374, 0.1817], ["Sn", "4a", 0.4273, 0.2707, 0.7585], ["S", "4a", 0.0393, 0.2149, 0.6472], ["S", "4a", 0.115, 0.1542, 0.3804], ["S", "4a", 0.1665, 0.2759, 0.0194], ["S", "4a", 0.3131, 0.4936, 0.3158], ["S", "4a", 0.3603, 0.2561, 0.5637], ["S", "4a", 0.3671, 0.0046, 0.3311]], "relaxed_in": "r²SCAN", "starting_structure": "a calculated one from the Alexandria database"}, "values": {"sites": {"Sn": {"isomer_shift_mm_per_s": 1.29, "quadrupole_splitting_mm_per_s": 0.74, "Vzz_1e21_V_per_m2": -8.29, "asymmetry": 0.72, "Vzz_axis": "at 13° to its shortest bond (to S)"}}}, "ground_state": {"method": "r²SCAN", "program": "dft", "energy_above_hull_meV_per_atom": 109, "magnetic_order": "none"}, "notes_on_the_results": {"notes": ["By Löwdin's projections, Sn's valence shell holds 1.15 s and 2.09 p electrons, of which the p orbital along the axis of Vzz holds 0.72 electrons, and the two across it 0.68 each on average. These counts move charge from anions to cations, so they compare only between sites with like neighbours, and to about 0.03 electron. In our tests an imbalance of under 0.2 electron followed the gradient poorly. In a few test crystals an s electron was worth about +3.6 mm/s of shift, and a p electron −0.4."]}, "run_times": {"this_property": ["r²SCAN single point with electric field gradients (22 atoms, 72 k-points): 13 s on 16 vCPUs (AMD EPYC).", "r²SCAN single point (22 atoms, 72 k-points): 18 s on 16 vCPUs (AMD EPYC).", "Together these used 8.3 vCPU-minutes."]}}